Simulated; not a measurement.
{"formula": "BiInSe2", "space_group": "R3m", "property": "refractive index and optical absorption", "method": {"name": "r²SCAN+rVV10 by independent particles, moved to HSE06's gap, without excitons, local fields, phonons or spin–orbit coupling", "program": "dft", "known_error": "In our test on PbTe, whose gap spin–orbit coupling nearly closes, this method falsely made it a solar cell of 28% efficiency."}, "notes": ["The onsets share the error of HSE06's gap. In our tests on 56 compounds of Tl, Pb or Bi, HSE06 without spin–orbit coupling missed the measured gap by 0.5 eV on average, and was usually too wide.", "Coordinates of k are in the reciprocal axes of the conventional cell.", "The remaining notes are on the crystal's structure and ground state.", "The ground state's two gaps alone don't show whether spin–orbit coupling has inverted the bands.", "Without spin–orbit coupling, the gap in r²SCAN+rVV10 of a compound of Pb, Bi or Po can be far wider than the real one, as it is in PbTe and Bi₂Te₃.", "With spin–orbit coupling a gap in r²SCAN+rVV10 is usually too narrow, unless the bands are inverted, so it needn't be nearer the real one than the gap without."], "caution": "Some of these results are doubtful; see the notes after them.", "values": {"refractive_index_at_long_wavelengths": 4.44, "electronic_permittivity": 19.7, "refractive_index_at_589_nm": 4.91, "refractive_index_at_589_nm_by_polarisation": {"across c": 4.99, "along c": 4.94}, "birefringence_at_long_wavelengths": 0.414, "birefringence_at_589_nm": 0.045, "abbe_number": null, "onset_of_direct_absorption_at_1_per_μm_eV": 0.61, "onset_above_band_gap_eV": 0.0, "onset_of_direct_absorption_at_10_per_μm_eV": 1.47, "direct_absorption_at_589_nm_per_μm": 59, "efficiency_of_an_ideal_solar_cell_0.5_μm_thick_by_direct_absorption_percent": 18.4}, "structure": {"cell": {"a": 4.157, "c": 23.44}, "sites": [["Bi", "3a", 0, 0, 0], ["In", "3a", 0, 0, 0.1759], ["Se", "3a", 0, 0, 0.4023], ["Se", "3a", 0, 0, 0.5879]], "relaxed_in": "r²SCAN+rVV10", "starting_structure": "a calculated one from the Alexandria database"}, "ground_state": {"method": "r²SCAN+rVV10", "program": "dft", "energy_above_hull_meV_per_atom": 115, "magnetic_order": "none"}, "notes_on_the_results": {"notes": ["Spin–orbit coupling takes much of HSE06's gap, so this spectrum, which lacks it, may be far from the real one.", "Every transition is moved up by 0.08 eV, which makes the least direct gap 0.61 eV, as in HSE06. That is also its band gap.", "The transition across r²SCAN+rVV10's least direct gap, at a point near k = (0.03, 0.01, 0), is allowed: its Kane energy 2|p|²/m is 2.27 eV, as a mean over polarisations (1.5 across c and 3.8 along c).", "The polarisations' onsets lie close together: their spread, from where one reaches 1 per μm to where all do, is 0.01 eV.", "Up to 8 eV, the mean ε₂, smoothed, has peaks of 25 at 2.5 eV, 29 at 3.1 eV and 3.8 at 6.9 eV.", "Light of 589 nm lies above the direct gap, so the index there is the real part of a complex one, which we haven't tested and which can change fast with the wavelength. The mean index doesn't rise from 656 nm to 486, where it is 5.28 and 4.36, so it has no Abbe number.", "Sunlight (AM1.5G) offers 62.0 mA/cm² above the band gap of 0.61 eV, of which a film 500 nm thick on a mirror, with no reflection at its front, absorbs 59.3. With only the radiative loss of a perfect absorber with that gap, a film's efficiency would be 18.4%.", "Spin–orbit coupling, which is left out, narrows the least direct gap by 0.41 eV, and may move the onsets by as much. A solar cell's efficiency could be far from this one.", "Spin–orbit coupling may invert these bands, which would make this spectrum's edge false.", "The remaining notes are on the crystal's structure and ground state.", "Another structure of this formula, one built by analogy with a form of TlBiSe₂, in space group R-3m, lies 26 meV per atom below the crystal."]}, "run_times": {"this_property": ["HSE06 single point with band energies (4 atoms, 196 k-points, bands at 8 k-points): 30 s on 16 vCPUs (AMD EPYC).", "r²SCAN+rVV10 single point with independent-particle optics, 2 runs (4 atoms, 338 k-points): 19 s (1 k-point for the optics, 8 empty bands) and 10 min (22 empty bands) on 4 vCPUs (AMD EPYC).", "Together these used 50 vCPU-minutes."]}}